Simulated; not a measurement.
{"material": "ZrAg on diamond(001)", "family": "contacts to diamond", "design": {"semiconductor": "diamond", "face": "(001)", "contact": "ZrAg", "termination": null}, "name": "ZrAg on diamond(001)", "semiconductor": "diamond", "semiconductor_face": "(001)", "contact": "ZrAg", "contact_structure": "relaxed from COD 1509569", "contact_space_group": "P4/nmm", "spin": "none, so any magnetic order is left out", "terminating_element": null, "segregated_element": null, "method": "Periodic cells of alternating semiconductor and contact, each with two interfaces and its own orientation of the contact, which takes the strain. The learned potential PET-MAD chose each cell's endings and arrangement. Our DFT code then relaxed all but the semiconductor's middle in r²SCAN (PAW, 480 eV). A barrier joins r²SCAN's Fermi level to the bulk's HSE06 band edges through the electrostatic potential in that middle, with spin–orbit coupling in the valence edge. It and the interface energy are means of the cell's two interfaces. The interface energy is against the bulk semiconductor and the strained contact, whose strain energy is the learned potential's, at the chemical potentials given, which are in the middle of any range that is left free, and against the pure element for any added atoms. That with no reservoir has each cell at the potentials that favour it least, of those that the two crystals allow. A relaxation has settled once its forces are under 0.12 eV/Å and the next step promises under 0.03 eV, or once they are under 0.35 eV/Å and two steps have gained under 0.03 eV.", "check_against_measurements": {"summary": "This method failed its comparison with measurements on such contacts. Against published hole barriers of 38 contacts on bare or terminated diamond, it was 0.62 eV off (root mean square), and 0.31 eV too high on average. The difference between two contacts or terminations was 0.66 eV off, which ties with the 0.67 eV of predicting none. Compounds and interface energies are unchecked. That comparison came before terminated faces were made to keep their order, and a rerun of most of those cases was no better. The calculated gap is 5.30 eV, against a measured 5.47 (as quoted by Baumann and Nemanich, Journal of Applied Physics 83, 2072, 1998). So these values are this method's, and aren't known to be a real contact's.", "properties": {}}, "notes": ["with one cell, the barrier is that of the arrangement found, and another search could give a different one", "every interface is clean and at 0 K; the search lets the outer 3 to 4 Å of each crystal mix, which for a reactive metal can take up most or all of the contact, as that may be only 11 Å thick", "the search is short and can miss the lowest arrangement, and the barriers have no image lowering or band bending", "the k-mesh is shifted to leave out the zone's centre, so states at a band's very edge aren't sampled; a negative barrier means that the Fermi level lies in the band, and its size is rough", "VASP supplied the band edges' small steps from the k-mesh to the true extrema, and the spin–orbit shift"], "electron_barrier_eV": 3.99, "hole_barrier_eV": 1.31, "hse06_band_gap_eV": 5.3, "interface_energy_J_per_m2": 2.11, "interface_energy_with_no_reservoir_J_per_m2": 2.19, "values_are": "means over the cells", "cells_without_a_result": 0, "barrier_standard_error_eV": 0.2, "barrier_standard_error_is": "from the difference between a cell's two interfaces", "chemical_potentials_against_the_elements_eV": {"C": 0.0, "Zr": -0.13, "Ag": -0.13}, "cells": [{"contact_face": "(001)", "contact_strains_percent": [2.4, 2.4], "area_angstrom2": 25.4, "formula": "C77Ag8Zr10", "electron_barrier_eV": 3.99, "hole_barrier_eV": 1.31, "interface_energy_J_per_m2": 2.11, "rough_electron_barriers_at_the_semiconductors_upper_and_lower_faces_from_the_field_in_its_middle_eV": [4.19, 3.79], "k_mesh": [6, 6, 1], "largest_force_eV_per_angstrom": 0.303, "relaxation_settled": true, "thickest_mixed_layer_angstrom": 0.3, "contact_atoms": 18, "contact_atoms_over_3.6_angstrom_from_the_semiconductors": 11, "structure_from_the_learned_potential": {"lattice_angstrom": [[5.035, 0.0, 0.0], [0.0, 5.035, 0.0], [2.513, 2.444, 32.336]], "species": ["Ag", "Ag", "Ag", "Ag", "Zr", "Zr", "C", "C", "C", "C", "C", "C", "C", "C", "C", "C", "C", "C", "C", "C", "C", "C", "C", "C", "C", "C", "C", "C", "C", "C", "C", "C", "C", "C", "C", "C", "C", "C", "C", "C", "C", "C", "C", "C", "C", "C", "C", "C", "C", "C", "C", "C", "C", "C", "C", "C", "C", "C", "C", "C", "C", "C", "C", "C", "C", "C", "C", "C", "C", "C", "C", "C", "C", "C", "C", "C", "C", "C", "C", "C", "C", "Zr", "C", "C", "Zr", "Zr", "Zr", "Ag", "Ag", "Ag", "Ag", "Zr", "Zr", "Zr", "Zr"], "cartesian_positions_angstrom": [[2.526, 5.026, -13.579], [0.016, 2.519, -13.449], [2.533, 2.508, -12.16], [0.005, 5.037, -12.086], [2.522, 5.028, -10.622], [5.042, 2.512, -10.282], [1.647, 1.254, -8.852], [3.392, 3.771, -8.861], [1.648, 3.77, -8.858], [3.388, 1.25, -8.856], [1.34, 2.517, -8.041], [3.698, 2.512, -8.042], [1.347, -0.008, -8.024], [3.7, 5.029, -8.021], [0.006, 5.03, -7.202], [5.036, 2.507, -7.185], [2.521, 2.518, -7.038], [2.523, 5.035, -7.039], [-0.001, 1.25, -6.282], [5.038, 3.77, -6.281], [2.522, 3.782, -6.182], [2.518, 1.252, -6.187], [1.248, 3.777, -5.337], [3.792, 1.253, -5.342], [3.792, 3.776, -5.337], [1.244, 1.254, -5.342], [3.791, 2.514, -4.453], [1.244, 2.514, -4.453], [1.242, 5.036, -4.45], [3.795, 5.034, -4.448], [2.518, 2.518, -3.561], [2.518, 0.0, -3.561], [0.0, 2.518, -3.561], [0.0, 0.0, -3.561], [2.518, 3.777, -2.67], [2.518, 1.259, -2.67], [0.0, 3.777, -2.67], [0.0, 1.259, -2.67], [3.777, 1.259, -1.78], [3.777, 3.777, -1.78], [1.259, 1.259, -1.78], [1.259, 3.777, -1.78], [3.777, 2.518, -0.89], [3.777, 5.036, -0.89], [1.259, 2.518, -0.89], [1.259, 5.036, -0.89], [0.0, 0.0, 0.0], [0.0, 2.518, 0.0], [2.518, 0.0, 0.0], [2.518, 2.518, 0.0], [0.0, 1.259, 0.89], [0.0, 3.777, 0.89], [2.518, 1.259, 0.89], [2.518, 3.777, 0.89], [1.259, 3.777, 1.78], [1.259, 1.259, 1.78], [3.777, 3.777, 1.78], [3.777, 1.259, 1.78], [1.259, 0.0, 2.67], [1.259, 2.518, 2.67], [3.777, 0.0, 2.67], [3.777, 2.518, 2.67], [2.518, 2.518, 3.561], [2.518, 0.0, 3.561], [5.036, 2.518, 3.561], [5.036, 0.0, 3.561], [2.517, 3.78, 4.419], [5.033, 3.778, 4.43], [0.002, 1.256, 4.461], [2.526, 1.253, 4.493], [3.737, 3.795, 5.302], [1.297, 3.792, 5.304], [3.805, 1.242, 5.399], [1.238, 1.241, 5.398], [3.794, 4.977, 6.23], [3.778, 2.566, 6.226], [1.241, 4.974, 6.237], [1.253, 2.565, 6.228], [5.036, 2.898, 7.005], [2.515, 2.575, 7.115], [5.032, 4.547, 7.14], [2.521, 4.998, 8.275], [2.522, 2.476, 8.54], [0.006, 4.976, 8.607], [5.035, 2.369, 9.077], [0.007, 4.918, 10.736], [2.52, 2.461, 10.74], [5.038, 2.416, 12.352], [2.525, 4.98, 12.308], [5.043, 4.94, 13.782], [2.522, 2.454, 13.78], [5.041, 2.428, 15.339], [2.525, 4.958, 15.343], [5.045, 4.951, 17.225], [2.524, 2.439, 17.238]]}, "structure_relaxed_in_r2scan": {"lattice_angstrom": [[5.035, 0.0, 0.0], [0.0, 5.035, 0.0], [2.514, 2.385, 32.216]], "species": ["Ag", "Ag", "Ag", "Ag", "Zr", "Zr", "C", "C", "C", "C", "C", "C", "C", "C", "C", "C", "C", "C", "C", "C", "C", "C", "C", "C", "C", "C", "C", "C", "C", "C", "C", "C", "C", "C", "C", "C", "C", "C", "C", "C", "C", "C", "C", "C", "C", "C", "C", "C", "C", "C", "C", "C", "C", "C", "C", "C", "C", "C", "C", "C", "C", "C", "C", "C", "C", "C", "C", "C", "C", "C", "C", "C", "C", "C", "C", "C", "C", "C", "C", "C", "C", "Zr", "C", "C", "Zr", "Zr", "Zr", "Ag", "Ag", "Ag", "Ag", "Zr", "Zr", "Zr", "Zr"], "cartesian_positions_angstrom": [[2.518, 5.033, -13.553], [0.001, 2.52, -13.447], [2.519, 2.515, -12.093], [-0.0, 5.036, -12.041], [2.518, 5.032, -10.581], [5.035, 2.515, -10.285], [1.653, 1.262, -8.862], [3.38, 3.768, -8.857], [1.652, 3.768, -8.859], [3.38, 1.262, -8.859], [1.348, 2.514, -8.022], [3.686, 2.514, -8.022], [1.335, -0.001, -8.027], [3.7, 5.034, -8.025], [0.001, 5.029, -7.205], [5.035, 2.52, -7.188], [2.517, 2.52, -7.029], [2.516, 5.033, -7.045], [-0.001, 1.253, -6.279], [5.034, 3.779, -6.27], [2.52, 3.777, -6.185], [2.517, 1.258, -6.19], [1.252, 3.777, -5.34], [3.785, 1.259, -5.341], [3.786, 3.776, -5.335], [1.248, 1.261, -5.343], [3.79, 2.516, -4.448], [1.246, 2.519, -4.45], [1.246, 5.038, -4.453], [3.789, 5.037, -4.452], [2.518, 2.518, -3.561], [2.518, 0.0, -3.561], [0.0, 2.518, -3.561], [0.0, 0.0, -3.561], [2.518, 3.777, -2.67], [2.518, 1.259, -2.67], [0.0, 3.777, -2.67], [0.0, 1.259, -2.67], [3.777, 1.259, -1.78], [3.777, 3.777, -1.78], [1.259, 1.259, -1.78], [1.259, 3.777, -1.78], [3.777, 2.518, -0.89], [3.777, 5.036, -0.89], [1.259, 2.518, -0.89], [1.259, 5.036, -0.89], [0.0, 0.0, 0.0], [0.0, 2.518, 0.0], [2.518, 0.0, 0.0], [2.518, 2.518, 0.0], [0.0, 1.259, 0.89], [0.0, 3.777, 0.89], [2.518, 1.259, 0.89], [2.518, 3.777, 0.89], [1.259, 3.777, 1.78], [1.259, 1.259, 1.78], [3.777, 3.777, 1.78], [3.777, 1.259, 1.78], [1.259, 0.0, 2.67], [1.259, 2.518, 2.67], [3.777, 0.0, 2.67], [3.777, 2.518, 2.67], [2.518, 2.518, 3.561], [2.518, 0.0, 3.561], [5.036, 2.518, 3.561], [5.036, 0.0, 3.561], [2.52, 3.785, 4.416], [5.032, 3.773, 4.428], [0.004, 1.258, 4.467], [2.524, 1.252, 4.488], [3.746, 3.784, 5.306], [1.289, 3.787, 5.299], [3.802, 1.249, 5.404], [1.243, 1.249, 5.402], [3.802, 4.983, 6.231], [3.77, 2.561, 6.241], [1.232, 4.982, 6.228], [1.26, 2.564, 6.236], [5.034, 2.906, 7.006], [2.513, 2.558, 7.11], [5.035, 4.546, 7.134], [2.516, 4.939, 8.302], [2.515, 2.419, 8.527], [-0.002, 4.916, 8.603], [5.032, 2.324, 9.075], [-0.002, 4.846, 10.71], [2.514, 2.397, 10.716], [5.032, 2.353, 12.324], [2.516, 4.922, 12.286], [5.033, 4.881, 13.768], [2.514, 2.401, 13.765], [5.032, 2.382, 15.309], [2.515, 4.909, 15.304], [5.033, 4.902, 17.159], [2.515, 2.387, 17.167]]}}], "notes_on_the_results": {"notes": ["the search could add or remove atoms at the chemical potentials given, as if from a reservoir, and the interface energy includes what that gained; had the two crystals been their only source, with pure elements left over, the same cells would give 2.19 J/m², or less if those elements reacted in turn"]}, "run_times": ["structure search with the learned potential PET-MAD (95 atoms): 654 s on 16 vCPUs (AMD EPYC).", "r²SCAN relaxation in our DFT code (95 atoms): 180 s on 16 vCPUs (AMD EPYC).", "r²SCAN single point in our DFT code (95 atoms): 133 s on 16 vCPUs (AMD EPYC)."]}